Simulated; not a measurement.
{"material": "amorphous SiO₂/largely crystalline HfO₂ with an oxide layer of 75% Tb and 25% Mg", "family": "dipole layers between amorphous silica and largely crystalline hafnia", "design": {"dopant": "Tb", "codopant": "Mg", "share": 25}, "added_cations_1e14_per_cm2": {"Mg": 1.81, "Tb": 5.44}, "method": "Learned potentials made this structure. NEP89 quenched the two films, and PET-MAD relaxed them, and then, with every mass set to 25 u, melted the middle of the stack at 5000 K, held it at 3200 K for 4.5 ps, cooled it to 1400 K in 9 ps and then to 100 K, and relaxed it. r²SCAN in our DFT code at 500 eV (PAW, Γ point, dipole correction) then relaxed it for up to 12 steps, towards 0.12 eV/Å. Atoms tagged 0 stayed where the potentials put them, and those tagged 2 moved as one body. The undoped stacks' and crystalline oxides' values were calculated beforehand in our DFT code, with the same PAW files. A threshold shift is the vacuum step of a blank, which is the same stack with a layer of HfO₂, less this stack's. The learned potential is poor for open 4f shells, so it melted Y in place of Tb, and only the DFT relaxation tells the two apart. There Tb is trivalent, with its 4f electrons held in the core, so their levels are left out of the gap.", "check_against_measurements": "This method missed its check: for six elements, differences between mean shifts were 0.32 V off, where 0.25 was allowed and predicting no change gives 0.44. That supports a large change's direction, and not its size. The other quantities are unchecked. No measured shift was compared for Tb.", "limits": "There is no silicon channel, gate metal or fixed charge, and the layer was put at the interface by hand. The potentials have no explicit long-range electrostatics. PET-MAD's energies favour large dipoles more than r²SCAN's do, so it probably exaggerates differences between layers. The slab's free faces can set its gap. The melt's height is fixed by an assumed volume for each oxide, which the added thickness mostly repeats.", "note": "This is one small glass. Its step scatters from glass to glass by 0.6 to 1.2 V, depending on the layer, so only the mean of many is a prediction. A state's shares are as our DFT code divides it among the atoms, and another division would give other shares.", "caution": "Some of these results are doubtful; see the notes after them.", "zero_of_the_shifts": "The blank only adds HfO₂ to HfO₂, which should shift nothing, yet its vacuum step lies 0.26 ± 0.05 V from that of the stack with no layer, for an unknown cause. So the zero of these shifts is unsure by about that much, and those from the blank were mostly more negative than the measured ones.", "threshold_shift_of_all_cells_V": {"mean": -0.389, "standard_error": 0.071, "cells": 128, "mean_from_the_stack_with_no_layer": -0.124}, "r2SCAN": {"vacuum_step_hafnia_less_silica_eV": 0.195, "slab_gap_eV": 3.674, "highest_filled_state_shares": {"O": 0.94, "Si": 0.04, "Hf": 0.01, "Tb": 0.01, "Mg": 0.0}, "lowest_empty_state_shares": {"O": 0.67, "Si": 0.33, "Hf": 0.0, "Tb": 0.01, "Mg": 0.0}, "threshold_shift_V": -1.695, "largest_force_left_eV_per_angstrom": 0.307, "dopants": {"Mg": {"effective_coordination_number": 4.22, "oxygen_bond_angstrom": 2.048, "share_of_its_oxygens_on_Si": 0.3, "share_of_its_oxygens_on_Hf": 0.9}, "Tb": {"effective_coordination_number": 5.74, "oxygen_bond_angstrom": 2.293, "share_of_its_oxygens_on_Si": 0.54, "share_of_its_oxygens_on_Hf": 0.57}}, "Si_O_Si_bridges": 39, "oxygens_on_one_Si": 17, "O_O_bonds": 0}, "structure_from_the_learned_potentials": {"cell_angstrom": [10.5, 10.5, 29.0], "elements": "O Si O O O O Si O O O Si O O O Si O O Si O Si O Si O O O Si O Si Si O Si Si O O O O Si O O O O O Si O O O O O Si Si Si Si O O O O O O O O Si O O Si Si Si O O Si O Si O O Hf O Hf Hf Hf Hf O Hf O Hf Hf O O Hf O Hf O Hf O Hf O O Hf O O O Hf O Hf O O O O O O O O O O Hf O O O O O O O O O O O Hf Hf Hf O Hf O O Hf O O O O Hf O Hf O Hf O O O Tb O Tb O O Mg O O Tb Tb O Tb Mg O O O Tb O O", "tags": "0101000010011010010001010111010000100011110111101101010110111110100100111122112212211212121122221111122122211221212221111222122111121211122221211111111111111111111", "positions_angstrom": [[2.121, 7.28, 5.261], [5.916, 9.818, 9.333], [10.264, 1.556, 7.996], [9.709, 4.721, 17.888], [2.691, 8.242, 7.75], [8.355, 8.876, 6.815], [4.831, 10.38, 6.145], [0.05, 10.174, 6.035], [8.677, 3.497, 11.911], [6.27, 8.581, 8.383], [0.687, 0.964, 6.772], [10.389, 7.431, 11.958], [1.56, 2.652, 9.872], [10.127, 7.461, 5.632], [0.955, 6.426, 11.237], [0.096, 8.623, 8.048], [5.405, 4.219, 6.411], [6.166, 5.436, 10.058], [1.073, 3.748, 7.601], [0.381, 2.865, 8.755], [3.674, 9.359, 5.566], [2.644, 1.992, 10.862], [3.021, 3.514, 5.738], [5.188, 9.252, 10.636], [0.8, 4.905, 5.277], [1.093, 1.003, 17.118], [5.988, 2.237, 12.582], [9.079, 4.411, 10.629], [0.868, 6.426, 5.845], [7.784, 5.204, 9.969], [1.425, 3.586, 6.025], [3.498, 0.993, 8.367], [4.831, 1.484, 5.67], [4.603, 10.494, 7.737], [9.387, 8.988, 13.833], [6.742, 6.724, 6.654], [9.913, 8.779, 6.586], [4.023, 2.496, 7.969], [3.499, 0.916, 9.948], [4.806, 4.482, 13.556], [1.152, 9.486, 12.928], [10.426, 5.263, 10.708], [6.857, 8.356, 6.897], [5.576, 4.197, 10.893], [4.192, 10.335, 14.049], [9.482, 3.296, 9.474], [5.916, 6.782, 10.902], [1.055, 6.288, 7.463], [4.228, 8.738, 14.34], [5.81, 8.151, 11.71], [1.317, 7.613, 8.353], [7.937, 9.444, 13.429], [0.813, 2.128, 5.622], [2.124, 5.96, 12.18], [2.126, 0.716, 7.515], [0.317, 2.372, 16.625], [4.996, 8.555, 15.816], [6.137, 9.443, 5.901], [1.976, 1.084, 11.988], [1.485, 7.218, 9.885], [0.536, 0.424, 12.47], [3.549, 2.93, 11.812], [1.474, 6.254, 16.837], [5.452, 5.758, 7.024], [0.226, 8.194, 13.328], [3.242, 7.932, 6.233], [4.287, 6.706, 6.417], [6.779, 0.596, 9.497], [4.372, 2.923, 6.426], [5.309, 5.519, 8.631], [5.048, 3.525, 12.273], [7.876, 0.556, 13.129], [3.925, 5.605, 16.002], [1.362, 6.011, 18.844], [2.405, 3.443, 21.718], [4.155, 4.857, 22.204], [6.914, 7.956, 16.459], [9.355, 3.504, 19.564], [4.154, 10.104, 22.217], [5.909, 5.969, 21.924], [5.97, 9.299, 19.369], [9.404, 3.439, 21.722], [0.654, 4.854, 22.204], [2.283, 9.122, 19.397], [0.34, 1.366, 13.788], [2.404, 0.717, 21.921], [8.471, 5.153, 16.35], [4.154, 8.73, 23.689], [1.119, 4.242, 16.276], [7.651, 3.481, 23.677], [8.192, 0.548, 17.637], [4.186, 4.786, 20.111], [9.406, 2.188, 23.306], [2.404, 8.691, 21.734], [4.151, 3.485, 23.675], [0.656, 10.102, 22.217], [4.639, 2.297, 15.387], [8.784, 7.08, 16.088], [8.164, 2.155, 18.728], [3.622, 7.371, 16.899], [8.064, 8.963, 17.763], [7.657, 4.855, 22.207], [0.654, 6.289, 23.735], [7.741, 9.907, 20.072], [4.155, 1.046, 23.734], [5.902, 3.444, 21.72], [5.902, 8.692, 21.734], [2.185, 3.867, 14.706], [7.551, 4.492, 20.05], [0.655, 1.044, 23.736], [0.658, 3.483, 23.675], [6.551, 5.944, 16.399], [2.405, 7.436, 23.313], [0.33, 2.189, 19.744], [7.66, 6.288, 23.738], [9.404, 0.712, 21.926], [5.907, 0.717, 21.924], [10.333, 10.441, 17.247], [4.198, 2.184, 19.558], [5.517, 7.834, 18.094], [2.317, 8.924, 17.363], [9.406, 5.967, 21.92], [9.403, 8.688, 21.732], [4.155, 6.29, 23.733], [5.636, 3.671, 19.591], [7.653, 10.102, 22.219], [5.905, 2.192, 23.304], [0.182, 7.595, 18.823], [2.169, 2.832, 19.72], [9.925, 4.471, 15.15], [0.652, 9.868, 20.139], [2.406, 2.193, 23.303], [2.96, 7.149, 19.032], [2.404, 5.969, 21.919], [7.357, 3.784, 15.23], [2.139, 1.032, 18.432], [5.382, 4.268, 15.688], [7.655, 1.043, 23.739], [9.406, 7.435, 23.313], [0.655, 8.73, 23.689], [5.907, 7.438, 23.315], [2.135, 4.005, 18.081], [7.65, 8.729, 23.691], [0.682, 4.681, 20.159], [0.2, 8.181, 16.534], [7.289, 8.701, 12.125], [7.997, 1.53, 11.141], [5.469, 3.477, 17.577], [7.026, 9.24, 14.744], [9.475, 8.881, 19.763], [9.91, 0.551, 11.356], [7.938, 1.2, 15.827], [2.69, 1.786, 14.173], [4.231, 1.452, 17.504], [2.3, 0.845, 16.028], [9.139, 2.537, 14.485], [2.889, 5.772, 13.963], [4.118, 9.844, 19.955], [6.055, 0.232, 17.902], [0.628, 7.334, 14.575], [6.103, 0.965, 14.472], [4.919, 8.016, 13.029], [3.052, 7.739, 14.769]]}, "structure_after_r2SCAN": {"cell_angstrom": [10.5, 10.5, 29.0], "elements": "O Si O O O O Si O O O Si O O O Si O O Si O Si O Si O O O Si O Si Si O Si Si O O O O Si O O O O O Si O O O O O Si Si Si Si O O O O O O O O Si O O Si Si Si O O Si O Si O O Hf O Hf Hf Hf Hf O Hf O Hf Hf O O Hf O Hf O Hf O Hf O O Hf O O O Hf O Hf O O O O O O O O O O Hf O O O O O O O O O O O Hf Hf Hf O Hf O O Hf O O O O Hf O Hf O Hf O O O Tb O Tb O O Mg O O Tb Tb O Tb Mg O O O Tb O O", "tags": "0101000010011010010001010111010000100011110111101101010110111110100100111122112212211212121122221111122122211221212221111222122111121211122221211111111111111111111", "positions_angstrom": [[2.121, 7.28, 5.261], [5.78, 9.828, 9.257], [10.264, 1.556, 7.996], [8.725, 4.7, 17.566], [2.691, 8.242, 7.75], [8.355, 8.876, 6.815], [4.831, 10.38, 6.145], [0.05, 10.174, 6.035], [8.476, 3.499, 11.712], [6.27, 8.581, 8.383], [0.687, 0.964, 6.772], [10.223, 7.498, 11.931], [1.513, 2.671, 9.87], [10.127, 7.461, 5.632], [0.771, 6.478, 11.209], [0.096, 8.623, 8.048], [5.405, 4.219, 6.411], [6.052, 5.475, 10.096], [1.073, 3.748, 7.601], [0.381, 2.865, 8.755], [3.674, 9.359, 5.566], [2.492, 1.898, 10.866], [3.021, 3.514, 5.738], [4.931, 9.216, 10.457], [0.8, 4.905, 5.277], [0.478, 1.061, 16.902], [5.736, 2.294, 12.579], [8.952, 4.428, 10.495], [0.868, 6.426, 5.845], [7.64, 5.228, 9.893], [1.425, 3.586, 6.025], [3.498, 0.993, 8.367], [4.831, 1.484, 5.67], [4.603, 10.494, 7.737], [8.995, 8.928, 13.795], [6.742, 6.724, 6.654], [9.913, 8.779, 6.586], [4.023, 2.496, 7.969], [3.41, 0.895, 9.944], [4.417, 4.539, 13.489], [0.78, 9.546, 13.045], [10.236, 5.363, 10.634], [6.857, 8.356, 6.897], [5.368, 4.268, 10.909], [3.792, 10.469, 13.908], [9.47, 3.413, 9.314], [5.834, 6.832, 10.944], [1.055, 6.288, 7.463], [3.811, 8.873, 14.179], [5.54, 8.243, 11.643], [1.317, 7.613, 8.353], [7.587, 9.54, 13.473], [0.813, 2.128, 5.622], [1.897, 5.935, 12.148], [2.126, 0.716, 7.515], [-0.231, 2.483, 16.447], [4.501, 8.672, 15.689], [6.137, 9.443, 5.901], [1.671, 1.018, 11.898], [1.419, 7.259, 9.894], [0.202, 0.441, 12.441], [3.329, 2.87, 11.827], [0.963, 6.342, 16.956], [5.452, 5.758, 7.024], [-0.099, 8.202, 13.362], [3.242, 7.932, 6.233], [4.287, 6.706, 6.417], [6.581, 0.635, 9.491], [4.372, 2.923, 6.426], [5.309, 5.519, 8.631], [4.79, 3.568, 12.254], [7.641, 0.671, 13.32], [3.357, 5.79, 15.9], [1.191, 6.064, 18.969], [1.378, 3.702, 21.475], [3.128, 5.116, 21.961], [6.399, 8.031, 16.384], [8.39, 3.738, 19.335], [3.128, 10.363, 21.974], [4.883, 6.228, 21.681], [4.926, 9.27, 19.314], [8.377, 3.698, 21.479], [-0.372, 5.113, 21.961], [1.316, 9.342, 19.158], [-0.003, 1.473, 13.682], [1.378, 0.976, 21.678], [7.841, 5.21, 15.931], [3.127, 8.989, 23.446], [0.516, 4.453, 16.154], [6.624, 3.74, 23.434], [7.327, 0.548, 17.891], [3.049, 5.127, 19.825], [8.379, 2.447, 23.063], [1.377, 8.95, 21.491], [3.125, 3.744, 23.432], [-0.371, 10.361, 21.974], [4.102, 2.38, 15.334], [8.168, 7.162, 15.81], [7.173, 2.262, 18.793], [3.02, 7.594, 16.746], [7.707, 8.906, 17.713], [6.63, 5.114, 21.964], [-0.372, 6.548, 23.492], [6.715, 10.018, 19.834], [3.129, 1.305, 23.491], [4.875, 3.703, 21.477], [4.876, 8.951, 21.491], [1.733, 4.018, 14.723], [6.559, 4.788, 19.824], [-0.371, 1.303, 23.493], [-0.369, 3.742, 23.432], [5.956, 6.03, 16.14], [1.379, 7.694, 23.07], [-0.654, 2.388, 19.49], [6.634, 6.547, 23.495], [8.378, 0.97, 21.683], [4.88, 0.976, 21.681], [9.765, 10.498, 16.917], [3.348, 2.455, 19.462], [4.951, 7.842, 17.949], [1.623, 9.069, 17.12], [8.38, 6.226, 21.677], [8.376, 8.947, 21.49], [3.128, 6.549, 23.49], [4.65, 4.017, 19.402], [6.627, 10.361, 21.976], [4.879, 2.451, 23.062], [-0.153, 7.711, 18.894], [1.217, 2.84, 19.573], [9.402, 4.478, 14.914], [-0.382, 10.097, 19.892], [1.379, 2.452, 23.06], [2.536, 7.572, 18.902], [1.377, 6.228, 21.676], [6.73, 3.679, 15.127], [1.336, 1.08, 18.342], [4.779, 4.383, 15.583], [6.629, 1.302, 23.496], [8.38, 7.694, 23.07], [-0.371, 8.989, 23.446], [4.88, 7.697, 23.072], [1.382, 4.058, 18.005], [6.624, 8.988, 23.448], [-0.27, 4.975, 19.9], [-0.489, 8.209, 16.549], [6.932, 8.971, 12.083], [7.657, 1.552, 11.262], [4.687, 3.621, 17.472], [6.604, 9.316, 14.717], [8.693, 8.758, 19.569], [9.561, 0.492, 11.347], [7.31, 1.186, 16.053], [2.269, 1.944, 14.077], [3.538, 1.558, 17.459], [1.807, 1.022, 15.956], [8.759, 2.319, 14.776], [2.464, 5.902, 13.962], [3.181, 10.126, 19.761], [5.271, 0.16, 17.761], [0.209, 7.284, 14.609], [5.673, 1.099, 14.535], [4.582, 8.135, 12.912], [2.594, 7.901, 14.535]]}, "notes_on_the_results": {"known_limit": "Where our DFT code holds a lanthanide's 4f shell in the core, it uses pslibrary's PAW files with an added f projector. That projector was set by agreement with VASP, so a repeat in VASP isn't wholly independent. "}, "run_times": ["melt and quench of 2 cells with the learned potential PET-MAD, 64 runs (163 atoms): 2,876 to 5,284 s each on 4 vCPUs (AMD EPYC, Intel Xeon).", "r²SCAN relaxation in our DFT code, 128 runs (163 atoms): 132 to 1,214 s each on 16 vCPUs (AMD EPYC, Intel Xeon).", "HSE06 single point in our DFT code, 4 runs (163 atoms): 536 to 1,090 s each on 16 vCPUs (AMD EPYC, Intel Xeon)."]}